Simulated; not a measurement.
{"formula": "Sr2FeN2", "space_group": "P-1", "property": "effective masses", "method": {"name": "r²SCAN without spin–orbit coupling or phonons, as the bare bands' conductivity masses, averaged over each edge's carriers at 300 K", "program": "The DFT code and BoltzTraP2 26.3.1", "known_error": "We have no test on magnets or on bands as narrow as its electrons' and holes', whose masses depend strongly on the functional, and whose real carriers often hop as small polarons."}, "notes": ["A carrier's mass is the harmonic mean over directions.", "The distance to the next band is the least at one k-point, among the states within 0.1 eV of the edge.", "A density-of-states mass is that of one band with both spins which would hold as many carriers.", "The moments are held in their order, which a real crystal may have lost at 300 K. Another order, even of nearly the same energy, can halve or double a heavy mass.", "Values are capped at 50 mₑ. A heavier mass is only rough, and the interpolation's noise can make it far too light.", "Coordinates of k are in the reciprocal axes of the conventional cell.", "The remaining notes are on the crystal's structure and ground state.", "r²SCAN can choose the wrong magnetic order, or give one to a crystal that really has none.", "r²SCAN puts the magnetic metals Cr, Fe and Co too low in energy beside many of their compounds, so this crystal's energy above the hull may be too high."], "caution": "Some of these results are doubtful; see the notes after them.", "structure": {"cell": {"a": 6.514, "b": 8.678, "c": 8.908, "alpha": 90.18, "beta": 109.41, "gamma": 102.32}, "sites": [["Sr", "2i", 0.114, 0.6941, 0.8312], ["Sr", "2i", 0.1356, 0.7006, 0.238], ["Sr", "2i", 0.2715, 0.4366, 0.5654], ["Sr", "2i", 0.3577, 0.1356, 0.8574], ["Sr", "2i", 0.3905, 0.1544, 0.3218], ["Fe", "1a", 0, 0, 0], ["Fe", "2i", 0.0882, 0.8939, 0.5233], ["Fe", "2i", 0.3916, 0.4679, 0.0897], ["N", "2i", 0.1851, 0.7156, 0.5485], ["N", "2i", 0.2107, 0.1085, 0.5446], ["N", "2i", 0.2599, 0.9293, 0.0681], ["N", "2i", 0.294, 0.4389, 0.865], ["N", "2i", 0.3011, 0.4445, 0.2692]], "relaxed_in": "r²SCAN", "starting_structure": "a calculated one from the Materials Project"}, "values": {"electron_mass_mₑ": 3.0, "electron_masses_by_direction_mₑ": {"at 8° from b": 1.1, "at 20° from a": 12, "normal to the ab plane": "over 50"}, "electron_density_of_states_mass_mₑ": 3.4, "effective_density_of_conduction_states_at_300_K_per_cm3": 1.6e+20, "conduction_bottom_at": "zone-boundary point k = (0.5, 0, 0)", "distance_to_the_next_conduction_band_of_its_spin_eV": 0.71, "distance_to_the_conduction_bottom_of_the_other_spin_eV": 0.62, "hole_mass_mₑ": 3.9, "hole_masses_by_direction_mₑ": {"at 5° from b": 1.7, "at 17° from a": 6.2, "at 2° from the normal to the ab plane": 30}, "hole_density_of_states_mass_mₑ": 4.5, "effective_density_of_valence_states_at_300_K_per_cm3": 2.4e+20, "valence_top_at": "zone-boundary point k = (0.5, −0.5, 0)", "distance_to_the_next_valence_band_of_its_spin_eV": 0.01, "distance_to_the_valence_top_of_the_other_spin_eV": 0.04}, "ground_state": {"method": "r²SCAN", "program": "dft", "energy_above_hull_meV_per_atom": 12, "magnetic_order": "ferrimagnetic", "kind_of_order_is_decided_in_this_method": false}, "notes_on_the_results": {"notes": ["Electrons, whose edge lies at the zone-boundary point k = (0.5, 0, 0): 1.11 mₑ at 8° from b, 11.6 at 20° from a and 160 normal to the ab plane, with a harmonic mean of 3.03. Their density-of-states mass, that of one band with both spins which would hold as many carriers as all their valleys do, is 3.41 mₑ. At the edge's own wavevector, the next band of its spin lies 1.04 eV higher. Among the states within 0.1 eV of the edge, that vertical distance falls to about 0.71 eV. The other spin's edge lies about 0.62 eV higher.", "The gap of these bands, 0.39 eV, is well under HSE06's, 1.31, but HSE06 can overstate the gaps of such compounds, so either may be the nearer.", "The real crystal may be a metal, without these band edges.", "The remaining notes are on the crystal's structure and ground state.", "The magnetic order is undecided, since most of the net moment is that of Fe spins, alone or in chains or layers, on which the other spins' couplings largely cancel, and no order was obtained that differs only in that these alternate.", "In its magnetic order, a distortion shifts atoms by up to 0.06 Å, which is averaged out in the structure that is given.", "Without a U, the gap in r²SCAN of a compound with moments on an open d shell can be several times too narrow."]}, "run_times": {"this_property": ["r²SCAN single point with band energies, 6 runs (25 atoms, 96 k-points, spin-polarised): from 2.3 min (bands at 1 k-point) to 4.7 min (bands at 320 k-points) on 16 vCPUs (AMD EPYC), summing to 22 min.", "BoltzTraP2, band interpolation and Boltzmann transport (25 atoms, 6 bands, 586 irreducible k-points): 6 s on 4 vCPUs (AMD EPYC).", "Together these used 6.0 vCPU-hours."]}}